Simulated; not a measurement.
{"formula": "K2Mo2O5(C2O4)2·2H2O", "space_group": "P2_1/c", "property": "refractive index and optical absorption", "method": {"name": "r²SCAN+U+rVV10 by independent particles, moved to HSE06's gap, without excitons, local fields, phonons or spin–orbit coupling", "program": "dft", "known_error": "In our tests on 54 crystals with direct gaps over 1.2 eV, it missed the refractive index measured below the gap by 3% on average, while Abbe numbers were about a quarter too high, and absorption near the edge was often only half the measured."}, "notes": ["The onsets share the error of HSE06's gap. In our tests on 35 oxides of early transition metals to which it gave over 4 eV, HSE06's gap was always wider than the measured one, mostly an edge of absorption, by 1.0 eV on average.", "Coordinates of k are in the reciprocal axes of the conventional cell.", "The remaining notes are on the crystal's structure and ground state.", "In our tests on oxides, the gap in r²SCAN with a U missed measured ones by 0.5 eV on average, and was about as often too wide as too narrow."], "structure": {"cell": {"a": 7.388, "b": 14.159, "c": 6.459, "beta": 93.45}, "sites": [["K", "4e", 0.1889, 0.1365, 0.3526], ["Mo", "4e", 0.1029, 0.6083, 0.6274], ["H", "4e", 0.2606, 0.68, 0.2641], ["H", "4e", 0.2799, 0.5664, 0.2543], ["C", "4e", 0.4694, 0.6779, 0.7653], ["C", "4e", 0.4927, 0.5694, 0.754], ["O", "2a", 0, 0, 0], ["O", "4e", 0.0401, 0.198, 0.9515], ["O", "4e", 0.0621, 0.5878, 0.8794], ["O", "4e", 0.213, 0.6199, 0.3129], ["O", "4e", 0.3096, 0.7061, 0.6948], ["O", "4e", 0.3547, 0.5263, 0.6722], ["O", "4e", 0.3641, 0.0341, 0.6758], ["O", "4e", 0.4108, 0.2298, 0.6647]], "relaxed_in": "r²SCAN+U+rVV10 (U = 2.7 eV on Mo)", "starting_structure": "a measured one from the Crystallography Open Database"}, "values": {"refractive_index_at_long_wavelengths": 1.77, "electronic_permittivity": 3.12, "refractive_index_at_589_nm": 1.81, "refractive_index_at_589_nm_by_polarisation": {"at 38° from c": 1.69, "along b": 1.82, "at 42° from a": 1.9}, "birefringence_at_long_wavelengths": 0.197, "birefringence_at_589_nm": 0.215, "abbe_number": 27, "onset_of_direct_absorption_at_1_per_μm_eV": 4.16, "onset_above_band_gap_eV": 0.01, "onset_of_direct_absorption_at_10_per_μm_eV": 4.66, "direct_absorption_at_589_nm_per_μm": 0, "efficiency_of_an_ideal_solar_cell_0.5_μm_thick_by_direct_absorption_percent": 0.0}, "ground_state": {"method": "r²SCAN+U+rVV10", "program": "dft", "energy_above_hull_meV_per_atom": 94, "magnetic_order": "none"}, "notes_on_the_results": {"notes": ["Every transition is moved up by 1.05 eV, which makes the least direct gap 4.16 eV, as in HSE06. That is also its band gap.", "The transition across r²SCAN+U+rVV10's least direct gap, at a point near k = (0, 0.17, 0), is weak: its Kane energy 2|p|²/m is 0.05 eV, as a mean over polarisations. Several states lie at each end, and the Kane energy is summed over those at one end. The first transition at that point whose mean Kane energy is 1 eV or more lies 1.42 eV higher.", "Some polarisation reaches 1 per μm at 4.16 eV, and at 4.91 eV all of them do, a spread of 0.74 eV. The first polarisation lies at 29° from a and the last at 8° from a, 37° apart. In between, the strongest absorption falls back to 0.12 per μm, at 4.83 eV.", "Up to 11 eV, the mean ε₂, smoothed by 0.1 eV, has 7 peaks, of which the lowest in energy and the most prominent are 0.54 at 4.7 eV, 4.4 at 6.3 eV, 2.9 at 9.2 eV and 2.8 at 9.9 eV."]}, "run_times": {"this_property": ["HSE06 single point with band energies (54 atoms, 8 k-points, bands at 6 k-points): 39 s on 32 vCPUs (AMD EPYC).", "r²SCAN+U+rVV10 single point with independent-particle optics (54 atoms, 60 k-points, 30-point k-mesh for the optics, 326 bands, k·p interpolation between the k-points): 86 s on 16 vCPUs (AMD EPYC).", "r²SCAN+U+rVV10 single point with independent-particle optics (54 atoms, 60 k-points, 1 k-point for the optics, 101 empty bands): 71 s on 16 vCPUs (AMD EPYC).", "Together these used 63 vCPU-minutes."]}}